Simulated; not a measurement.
{"formula": "LaTaON2", "space_group": "P2_1/c", "property": "band gap under pressure", "method": {"name": "r²SCAN, from cells of slightly less and more volume with the shape and atoms relaxed, at 0 K", "program": "dft", "known_error": "In our tests of r²SCAN on nine mostly stiff crystals without moments, the gap's dE/d ln V was on average 1.0 eV from the measured one and its dE/dP 7 meV per GPa, though a soft crystal's error per GPa can be many times that."}, "notes": ["The slopes leave out spin–orbit coupling, which can change them.", "The remaining notes are on the crystal's structure and ground state.", "The gap in r²SCAN is typically 20 to 30% too narrow, by our tests."], "caution": "Some of these results are doubtful; see the notes after them.", "values": {"gap_slope_with_pressure_meV_per_GPa": null, "gap_slope_with_log_volume_eV": null, "least_direct_gap_slope_with_log_volume_eV": null, "hydrostatic_bulk_modulus_GPa": 210}, "structure": {"cell": {"a": 5.694, "b": 5.665, "c": 8.179, "beta": 90.03}, "sites": [["La", "4e", 0.2417, 0.2493, 0], ["Ta", "4e", 0.2631, 0.7459, 0.7497], ["O", "4e", 0.0638, 0.0708, 0.7488], ["N", "4e", 0.2211, 0.747, 0.5001], ["N", "4e", 0.4482, 0.0469, 0.2513]], "relaxed_in": "r²SCAN", "starting_structure": "a calculated one from the Open Quantum Materials Database"}, "ground_state": {"method": "r²SCAN", "program": "dft", "energy_above_hull_meV_per_atom": 0, "band_gap_eV": 1.68, "band_gap_with_spin_orbit_eV": 1.63, "magnetic_order": "none"}, "notes_on_the_results": {"notes": ["With 2% less and more volume (steps of 0.02 in ln V), and the shape and atoms relaxed, the pressure changes by +4.48 and −3.93 GPa, which is a bulk modulus of 210 GPa. Each 1% of volume changes a by 0.40%, b by 0.41% and c by 0.19%, and the angles too.", "The r²SCAN gap changes by +42 meV when squeezed and by −53 meV when stretched. Those make no single slope. The squeezed side alone gives a dE/d ln V of −2.08 eV and the stretched side −2.63, and neither counts as a result.", "The least direct gap changes by −13 meV when squeezed and by +3 meV when stretched. Those make no single slope. The squeezed side alone gives a dE/d ln V of 0.65 eV and the stretched side 0.15, and neither counts as a result.", "Its elastic constants didn't settle whether the structure is mechanically stable, and these results are for it with its symmetry kept.", "The remaining notes are on the crystal's structure and ground state.", "The crystal's structure is within 0.1 Å of space group Pbcm."]}, "run_times": {"this_property": ["r²SCAN relaxation in a fixed cell, 9 runs (20 atoms, 150 k-points): from 22 s (5 steps) to 43 s (7 steps) on 16 vCPUs (AMD EPYC), summing to 4.8 min.", "r²SCAN single point with band energies, 3 runs (20 atoms, 36 k-points, bands at 59 k-points): 11 to 12 s each on 16 vCPUs (AMD EPYC), summing to 35 s.", "Together these used 86 vCPU-minutes."]}}